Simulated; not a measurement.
{"formula": "SrBi2SnS6", "space_group": "R3", "property": "relaxed structure and formation energy", "method": {"name": "r²SCAN+rVV10", "program": "dft", "known_error": "On compounds with a large volume per atom in our tests, it missed measured formation enthalpies by 0.06 eV per atom and volumes by 1.7% on average. Its competing phases and elements may have used one too. Put on one zero, their energies agreed within 0.13 meV per atom in nine of ten, but about one magnetic run in fifty ended in another state."}, "notes": ["A learned potential took the relaxation's first steps, and DFT finished it. No distortion of lower symmetry was looked for, except any that an order of spins or orbitals brings, so the crystal may be unstable against one.", "The values with spin–orbit coupling rest on a further run, with no atom moved. All the others leave it out. In our tests on four compounds of Pb, formation energies lay 0.12 eV per atom below measured enthalpies on average without the coupling, and 0.03 below with it.", "The hull is built from a list of measured and predicted phases of these elements, in the same method. Most of those were relaxed by a learned potential and then loosely by DFT, which in a few left the potential's cell as it was.", "Without spin–orbit coupling, which lowers free atoms of Tl, Pb, Bi and Po, the cohesive energy is too high.", "A label such as Bi1 counts that element's sites, in the structure's order.", "Our list of phases has no other structure of this formula, so none was compared.", "Without spin–orbit coupling, the gap in r²SCAN+rVV10 of a compound of Pb, Bi or Po can be far wider than the real one, as it is in PbTe and Bi₂Te₃.", "With spin–orbit coupling a gap in r²SCAN+rVV10 is usually too narrow, so it needn't be nearer the real one than the gap without."], "structure": {"cell": {"a": 7.027, "c": 18.532}, "sites": [["Sr", "3a", 0, 0, 0], ["Bi", "3a", 0, 0, 0.2047], ["Bi", "3a", 0, 0, 0.7132], ["Sn", "3a", 0, 0, 0.5136], ["S", "9b", 0.0382, 0.3371, 0.1102], ["S", "9b", 0.0629, 0.6836, 0.272]], "relaxed_in": "r²SCAN+rVV10", "before_relaxation": {"source": "a calculated one from the Alexandria database", "space_group": "R3", "cell": {"a": 7.094, "c": 18.802}, "sites": [["Sr", "3a", 0, 0, 0], ["Bi", "3a", 0, 0, 0.204], ["Bi", "3a", 0, 0, 0.7115], ["Sn", "3a", 0, 0, 0.5135], ["S", "9b", 0.0355, 0.3338, 0.111], ["S", "9b", 0.0636, 0.6834, 0.2721]]}}, "values": {"formation_energy_eV_per_atom": -0.807, "energy_above_hull_meV_per_atom": 90, "cohesive_energy_eV_per_atom": 3.7, "band_gap_eV": 1.33, "gap_is_direct": false, "least_direct_gap_eV": 1.71, "density_g_per_cm3": 5.13, "volume_Å3_per_atom": 26.41, "magnetic_order": "none", "formation_energy_with_spin_orbit_eV_per_atom": -0.737, "band_gap_with_spin_orbit_eV": 1.04, "least_direct_gap_with_spin_orbit_eV": 1.19, "dimensions_of_bonding": 3, "is_polar": true, "nearest_neighbours_Å": {"Sn–S": 2.56, "Bi–S": 2.77, "Sr–S": 2.87}, "neighbours": {"Sr": "6 S (3 at 2.87 and 3 at 3.04 Å) [SrS₆ octahedron, angles 80 to 105°]", "Bi1": "6 S (3 at 2.77 and 3 at 2.85 Å) [BiS₆ octahedron, angles 77 to 101°]", "Bi2": "6 S (3 at 2.80 and 3 at 2.85 Å) [BiS₆ octahedron, angles 75 to 104°]", "Sn": "6 S (3 at 2.56 and 3 at 2.60 Å) [SnS₆ octahedron, angles 82 to 97°]", "S1": "1 Sn at 2.56 Å, 2 Bi at 2.85 Å and 1 Sr at 3.04 Å", "S2": "1 Sn at 2.60 Å, 2 Bi at 2.77 and 2.80 Å and 1 Sr at 2.87 Å"}, "shortest_distances_of_other_pairs_Å": {"Bi–Sn": 3.7, "Sr–Bi": 3.79}, "lowest_mixture_of_other_formulas": [{"formula": "Bi2S3", "space_group": "Pnma", "share_of_atoms": 0.5, "formation_energy_eV_per_atom": -0.454, "structure_is_from": "the Materials Project"}, {"formula": "SrSnS3", "space_group": "Pnma", "share_of_atoms": 0.5, "formation_energy_eV_per_atom": -1.339, "structure_is_from": "the Materials Project"}], "energy_above_that_mixture_meV_per_atom": 90}, "notes_on_the_results": {"notes": ["Through its 6 S, Sr shares a face with 1 Bi, edges with 3 Bi, and corners with 3 Bi and 6 Sn. Through its 6 S, Bi1 shares a face with 1 Sr, edges with 3 Sn, and corners with 3 Sr and 6 Bi (Bi–S–Bi 123 to 138°). Through its 6 S, Bi2 shares a face with 1 Sn, edges with 3 Sr, and corners with 6 Bi (Bi–S–Bi 123 to 138°) and 3 Sn. Through its 6 S, Sn shares a face with 1 Bi, edges with 3 Bi, and corners with 6 Sr and 3 Bi.", "The formation energy is relative to fcc Sr (ferromagnetic in r²SCAN+rVV10, unlike the real metal; the moments lower that metal by about 8 meV per Sr atom), rhombohedral Bi, grey Sn and orthorhombic S₈.", "No moments survive from a start with parallel spins.", "The band gap is indirect, from Γ to a point near k = (0.57, −0.39, 1.02). The least direct gap lies at Γ. Here k is in the reciprocal axes of the conventional cell."]}, "run_times": {"relaxation_and_ground_state": ["The learned potential PET-MAD, first guess at the structure, which DFT may not use (10 atoms): 9 s on 4 vCPUs (Intel Xeon).", "r²SCAN+rVV10 single point, 3 runs (10 atoms): from 8 s (3×3×3 k-mesh) to 18 s (162 k-points) on 4 vCPUs (AMD EPYC), summing to 39 s.", "r²SCAN+rVV10 relaxation (10 atoms, 50 k-points, 7 steps): 11 s on 16 vCPUs (AMD EPYC).", "r²SCAN+rVV10 single point with band energies, 3 runs (10 atoms, 50 k-points): from 17 s (bands at 30 k-points) to 19 s (bands at 41 k-points) on 4 vCPUs (AMD EPYC), summing to 54 s.", "r²SCAN+rVV10+SOC single point with band energies, 2 runs (10 atoms, 3×3×3 k-mesh): 10 s (with a search for the band edges over many further k-points) and 11 s (bands at 11 k-points) on 16 vCPUs (AMD EPYC).", "Together these used 15 vCPU-minutes."]}}